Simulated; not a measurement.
{"material": "amorphous SiO₂/largely crystalline HfO₂ with an oxide layer of 50% Sn and 50% Zr", "family": "dipole layers between amorphous silica and largely crystalline hafnia", "design": {"dopant": "Zr", "codopant": "Sn", "share": 50}, "added_cations_1e14_per_cm2": {"Sn": 3.63, "Zr": 3.63}, "method": "Learned potentials made this structure. NEP89 quenched the two films, and PET-MAD relaxed them, and then, with every mass set to 25 u, melted the middle of the stack at 5000 K, held it at 3200 K for 4.5 ps, cooled it to 1400 K in 9 ps and then to 100 K, and relaxed it. r²SCAN at 500 eV (PAW, Γ point, dipole correction) then relaxed it for up to 12 steps, towards 0.12 eV/Å. Atoms tagged 0 stayed where the potentials put them, and those tagged 2 moved as one body. The undoped stacks' and crystalline oxides' values were calculated beforehand in the DFT code, with the same PAW files. A threshold shift is the vacuum step of a blank, which is the same stack with a layer of HfO₂, less this stack's.", "check_against_measurements": "This method missed its check: for six elements, differences between mean shifts were 0.32 V off, where 0.25 was allowed and predicting no change gives 0.44. That supports a large change's direction, and not its size. The other quantities are unchecked. No measured shift was compared for Sn. No measured shift was compared for Zr.", "limits": "There is no silicon channel, gate metal or fixed charge, and the layer was put at the interface by hand. The potentials have no explicit long-range electrostatics. PET-MAD's energies favour large dipoles more than r²SCAN's do, so it probably exaggerates differences between layers. The slab's free faces can set its gap. The melt's height is fixed by an assumed volume for each oxide, which the added thickness mostly repeats.", "note": "This is one small glass. Its step scatters from glass to glass by 0.6 to 1.2 V, depending on the layer, so only the mean of many is a prediction. A state's shares are as the DFT code divides it among the atoms, and another division would give other shares.", "zero_of_the_shifts": "The blank only adds HfO₂ to HfO₂, which should shift nothing, yet its vacuum step lies 0.26 ± 0.05 V from that of the stack with no layer, for an unknown cause. So the zero of these shifts is unsure by about that much, and those from the blank were mostly more negative than the measured ones. This layer's mean shift is negative from the blank and positive from the stack with no layer, so the calculation doesn't show which way it moves a threshold.", "threshold_shift_of_all_cells_V": {"mean": -0.092, "standard_error": 0.066, "cells": 121, "mean_from_the_stack_with_no_layer": 0.193}, "r2SCAN": {"vacuum_step_hafnia_less_silica_eV": -0.12, "slab_gap_eV": 2.244, "highest_filled_state_shares": {"Si": 0.0, "O": 0.95, "Hf": 0.04, "Sn": 0.0, "Zr": 0.0}, "lowest_empty_state_shares": {"Si": 0.05, "O": 0.58, "Hf": 0.03, "Sn": 0.33, "Zr": 0.02}, "threshold_shift_V": -0.732, "largest_force_left_eV_per_angstrom": 0.103, "dopants": {"Sn": {"effective_coordination_number": 4.86, "oxygen_bond_angstrom": 2.031, "share_of_its_oxygens_on_Si": 0.41, "share_of_its_oxygens_on_Hf": 0.59}, "Zr": {"effective_coordination_number": 5.27, "oxygen_bond_angstrom": 2.09, "share_of_its_oxygens_on_Si": 0.25, "share_of_its_oxygens_on_Hf": 0.7}}, "Si_O_Si_bridges": 41, "oxygens_on_one_Si": 14, "O_O_bonds": 0}, "structure_from_the_learned_potentials": {"cell_angstrom": [10.5, 10.5, 29.0], "elements": "Si O Si O O O O O O Si O O O O Si Si O Si O Si O O O O Si O Si Si O O Si O O Si Si Si O O O Si O Si O O O Si Si Si Si O O O O O O O O O O O Si Si O O Si O O Si O O O O O O O Hf Hf O O Hf O O O Hf O O Hf O Hf O O Hf O Hf O O Hf Hf O O Hf O O Hf O O O O Hf Hf Hf O O O O O Hf O Hf O O O O O O O O Hf Hf O O O Hf Hf Hf O O O O O O Hf Hf O O O O Sn O O Zr O Zr Zr O O O Zr O O O Sn Sn Sn O O O O", "tags": "000101000011010100011110011110011111011001010010000110010001110111100011112121111121212121212111112212112121222211122122222112111221221212221222111111111111111111111111", "positions_angstrom": [[9.522, 5.212, 6.329], [1.116, 10.161, 7.539], [8.882, 2.516, 6.322], [8.292, 6.152, 14.756], [2.77, 6.05, 5.496], [8.068, 2.592, 12.652], [8.828, 3.955, 5.545], [6.67, 3.954, 8.895], [2.35, 8.626, 5.614], [1.227, 9.735, 5.95], [3.084, 6.807, 11.849], [6.648, 6.735, 11.182], [7.623, 1.512, 6.055], [4.072, 8.19, 9.994], [9.323, 7.994, 6.268], [3.422, 4.389, 9.054], [2.025, 3.406, 5.234], [4.542, 7.228, 8.779], [2.175, 1.933, 7.284], [3.202, 0.31, 10.882], [8.695, 1.108, 10.458], [0.855, 1.822, 9.547], [2.929, 0.304, 9.278], [5.944, 7.46, 7.961], [6.15, 8.318, 6.581], [2.614, 1.723, 11.443], [9.407, 7.195, 14.078], [10.161, 7.846, 9.414], [2.456, 9.478, 11.493], [8.635, 5.38, 7.696], [1.447, 2.0, 5.827], [5.458, 8.651, 12.687], [6.456, 2.313, 10.735], [6.078, 9.813, 11.605], [8.246, 6.6, 11.541], [1.547, 2.759, 10.734], [1.71, 0.561, 5.106], [4.28, 3.063, 9.371], [6.263, 4.934, 15.754], [3.375, 7.465, 6.064], [9.518, 6.581, 5.486], [8.059, 2.496, 11.015], [7.717, 8.217, 6.161], [4.328, 5.714, 9.392], [3.365, 7.484, 7.69], [2.111, 4.739, 6.21], [2.615, 7.998, 10.817], [8.258, 4.146, 8.671], [6.875, 0.624, 7.221], [3.033, 4.495, 7.505], [9.944, 7.774, 7.774], [3.973, 7.163, 18.103], [0.609, 3.342, 11.915], [5.924, 9.937, 6.673], [8.842, 2.826, 7.92], [9.619, 9.305, 9.868], [4.935, 7.755, 5.609], [0.576, 4.932, 6.708], [10.242, 9.147, 5.58], [1.236, 7.67, 9.949], [8.314, 10.235, 9.677], [5.816, 2.675, 9.304], [5.98, 1.523, 8.213], [9.194, 6.76, 10.201], [10.308, 5.216, 17.406], [8.733, 3.769, 10.213], [4.779, 0.211, 11.251], [1.67, 0.915, 8.437], [10.326, 1.927, 5.95], [8.086, 10.448, 8.066], [2.155, 4.119, 10.031], [0.724, 4.093, 16.683], [7.56, 0.286, 17.419], [8.852, 4.683, 16.865], [1.435, 4.814, 23.889], [3.247, 2.416, 19.825], [8.441, 6.259, 22.359], [7.495, 2.597, 15.293], [10.194, 9.458, 18.213], [10.351, 3.235, 19.95], [2.394, 9.717, 18.566], [9.213, 0.607, 15.41], [6.684, 2.423, 21.883], [1.016, 0.563, 18.251], [1.429, 2.37, 23.826], [4.563, 6.874, 14.383], [3.184, 3.666, 23.465], [6.581, 2.535, 18.307], [6.685, 3.673, 23.47], [4.487, 3.961, 19.611], [4.938, 10.064, 23.886], [6.677, 7.317, 19.724], [10.182, 7.666, 21.868], [4.086, 9.135, 17.891], [8.211, 7.644, 18.007], [1.56, 6.653, 20.045], [10.277, 7.238, 19.337], [2.452, 3.003, 16.357], [6.688, 10.393, 22.072], [8.441, 10.071, 23.884], [6.617, 3.916, 19.723], [3.188, 5.137, 22.074], [5.583, 4.783, 13.238], [6.636, 0.527, 19.29], [10.185, 10.392, 22.062], [5.009, 6.335, 20.313], [3.183, 2.416, 21.878], [8.255, 0.839, 20.27], [4.939, 1.007, 22.363], [10.188, 8.92, 23.452], [1.436, 1.004, 22.351], [10.177, 2.42, 21.872], [2.746, 1.891, 17.957], [3.849, 9.19, 15.929], [8.526, 6.749, 20.308], [8.437, 2.378, 23.835], [4.939, 6.255, 22.362], [8.449, 3.762, 20.247], [3.19, 8.918, 23.456], [6.699, 7.671, 21.877], [3.192, 7.664, 21.873], [3.19, 10.389, 22.065], [4.932, 4.816, 23.894], [1.859, 3.941, 19.741], [5.914, 9.07, 19.203], [1.438, 7.623, 23.821], [5.01, 0.458, 17.656], [4.354, 4.985, 15.219], [5.924, 1.689, 16.509], [8.448, 7.627, 23.834], [6.688, 5.144, 22.08], [4.918, 1.206, 20.252], [8.436, 1.011, 22.357], [1.438, 6.25, 22.355], [9.642, 2.517, 16.253], [4.931, 2.373, 23.839], [9.742, 3.558, 14.475], [4.944, 7.624, 23.832], [8.438, 4.821, 23.89], [10.187, 5.138, 22.07], [9.996, 2.186, 18.261], [6.694, 8.921, 23.462], [10.184, 3.667, 23.461], [1.439, 10.064, 23.876], [1.302, 1.36, 20.125], [0.292, 6.358, 13.797], [3.354, 4.802, 16.993], [5.357, 8.798, 14.803], [7.23, 10.426, 12.523], [0.964, 1.554, 16.222], [7.866, 0.986, 14.018], [0.17, 6.774, 17.334], [3.293, 5.696, 19.214], [7.552, 4.355, 13.943], [9.509, 8.412, 15.105], [8.418, 5.201, 12.351], [6.175, 0.252, 14.939], [8.738, 9.301, 16.789], [6.778, 8.112, 16.021], [6.682, 5.572, 18.529], [8.764, 7.702, 12.649], [7.444, 6.221, 16.718], [5.027, 6.577, 12.372], [0.723, 4.456, 13.538], [2.482, 4.158, 14.432], [10.204, 5.126, 19.023], [4.428, 2.797, 15.668], [6.923, 9.523, 10.23]]}, "structure_after_r2SCAN": {"cell_angstrom": [10.5, 10.5, 29.0], "elements": "Si O Si O O O O O O Si O O O O Si Si O Si O Si O O O O Si O Si Si O O Si O O Si Si Si O O O Si O Si O O O Si Si Si Si O O O O O O O O O O O Si Si O O Si O O Si O O O O O O O Hf Hf O O Hf O O O Hf O O Hf O Hf O O Hf O Hf O O Hf Hf O O Hf O O Hf O O O O Hf Hf Hf O O O O O Hf O Hf O O O O O O O O Hf Hf O O O Hf Hf Hf O O O O O O Hf Hf O O O O Sn O O Zr O Zr Zr O O O Zr O O O Sn Sn Sn O O O O", "tags": "000101000011010100011110011110011111011001010010000110010001110111100011112121111121212121212111112212112121222211122122222112111221221212221222111111111111111111111111", "positions_angstrom": [[9.522, 5.212, 6.329], [1.116, 10.161, 7.539], [8.882, 2.516, 6.322], [8.185, 6.421, 14.645], [2.77, 6.05, 5.496], [8.093, 2.717, 12.622], [8.828, 3.955, 5.545], [6.67, 3.954, 8.895], [2.35, 8.626, 5.614], [1.227, 9.735, 5.95], [3.051, 6.855, 11.815], [6.566, 6.817, 11.04], [7.623, 1.512, 6.055], [4.059, 8.216, 9.968], [9.323, 7.994, 6.268], [3.424, 4.394, 9.054], [2.025, 3.406, 5.234], [4.542, 7.228, 8.779], [2.175, 1.933, 7.284], [3.192, 0.362, 10.878], [8.717, 1.168, 10.437], [0.856, 1.844, 9.532], [2.93, 0.321, 9.272], [5.944, 7.46, 7.961], [6.15, 8.318, 6.581], [2.578, 1.761, 11.441], [9.267, 7.464, 13.927], [10.155, 7.894, 9.403], [2.458, 9.523, 11.481], [8.635, 5.38, 7.696], [1.447, 2.0, 5.827], [5.484, 8.77, 12.615], [6.467, 2.333, 10.732], [6.096, 9.938, 11.571], [8.156, 6.715, 11.433], [1.519, 2.802, 10.73], [1.71, 0.561, 5.106], [4.281, 3.068, 9.366], [6.22, 5.14, 15.677], [3.375, 7.465, 6.064], [9.518, 6.581, 5.486], [8.069, 2.547, 11.007], [7.717, 8.217, 6.161], [4.323, 5.72, 9.389], [3.365, 7.484, 7.69], [2.111, 4.739, 6.21], [2.597, 8.05, 10.792], [8.258, 4.146, 8.671], [6.875, 0.624, 7.221], [3.033, 4.495, 7.505], [9.944, 7.774, 7.774], [3.865, 7.511, 17.865], [0.594, 3.437, 11.896], [5.924, 9.937, 6.673], [8.842, 2.826, 7.92], [9.645, 9.362, 9.855], [4.935, 7.755, 5.609], [0.576, 4.932, 6.708], [10.242, 9.147, 5.58], [1.223, 7.716, 9.933], [8.336, 10.287, 9.676], [5.816, 2.676, 9.305], [5.98, 1.523, 8.213], [9.158, 6.819, 10.136], [10.279, 5.628, 17.208], [8.75, 3.81, 10.199], [4.772, 0.302, 11.21], [1.67, 0.915, 8.437], [10.326, 1.927, 5.95], [8.086, 10.448, 8.066], [2.15, 4.144, 10.014], [0.674, 4.446, 16.546], [7.514, 0.519, 17.316], [8.814, 5.017, 16.74], [1.393, 5.433, 23.748], [3.206, 2.947, 19.688], [8.398, 6.878, 22.218], [7.484, 2.814, 15.202], [10.153, 9.784, 18.138], [10.287, 3.752, 19.787], [2.35, 10.108, 18.416], [9.225, 0.882, 15.388], [6.641, 3.043, 21.742], [0.986, 0.974, 18.183], [1.386, 2.99, 23.685], [4.529, 7.094, 14.293], [3.142, 4.286, 23.324], [6.57, 2.86, 18.076], [6.643, 4.292, 23.328], [4.473, 4.478, 19.504], [4.896, 10.684, 23.744], [6.636, 7.686, 19.584], [10.14, 8.285, 21.727], [4.026, 9.477, 17.735], [8.172, 7.946, 17.854], [1.501, 7.175, 19.905], [10.232, 7.712, 19.141], [2.372, 3.31, 16.215], [6.646, 11.012, 21.931], [8.399, 10.69, 23.742], [6.566, 4.069, 19.65], [3.146, 5.756, 21.932], [5.578, 4.958, 13.146], [6.582, 0.877, 19.142], [10.142, 11.012, 21.921], [4.885, 6.93, 20.179], [3.141, 3.035, 21.736], [8.143, 1.465, 20.11], [4.896, 1.627, 22.222], [10.146, 9.539, 23.31], [1.394, 1.624, 22.21], [10.135, 3.039, 21.73], [2.695, 2.286, 17.865], [3.782, 9.544, 15.763], [8.517, 7.281, 20.174], [8.394, 2.997, 23.694], [4.896, 6.875, 22.221], [8.416, 4.314, 20.072], [3.147, 9.538, 23.314], [6.656, 8.291, 21.736], [3.15, 8.284, 21.732], [3.148, 11.008, 21.924], [4.89, 5.436, 23.752], [1.834, 4.449, 19.575], [5.851, 9.428, 19.042], [1.395, 8.242, 23.68], [4.931, 0.822, 17.56], [4.302, 5.215, 15.134], [5.842, 1.986, 16.348], [8.406, 8.247, 23.693], [6.645, 5.763, 21.939], [4.987, 1.856, 20.09], [8.394, 1.631, 22.216], [1.395, 6.87, 22.214], [9.568, 2.842, 16.189], [4.889, 2.993, 23.698], [9.695, 3.86, 14.385], [4.901, 8.243, 23.691], [8.395, 5.441, 23.749], [10.145, 5.757, 21.928], [9.941, 2.587, 18.168], [6.651, 9.54, 23.32], [10.141, 4.287, 23.32], [1.397, 10.684, 23.735], [1.28, 1.859, 20.013], [0.169, 6.64, 13.627], [3.312, 5.079, 16.841], [5.296, 9.014, 14.713], [7.234, 10.574, 12.479], [0.898, 1.87, 16.168], [7.882, 1.138, 13.973], [0.101, 7.19, 17.072], [3.235, 6.172, 19.153], [7.527, 4.57, 13.906], [9.318, 8.763, 14.856], [8.373, 5.346, 12.265], [6.141, 0.48, 14.845], [8.72, 9.582, 16.669], [6.671, 8.338, 15.955], [6.604, 5.896, 18.485], [8.606, 7.888, 12.481], [7.344, 6.468, 16.665], [5.006, 6.714, 12.307], [0.647, 4.739, 13.399], [2.401, 4.443, 14.281], [10.192, 5.597, 18.828], [4.338, 3.054, 15.492], [6.934, 9.601, 10.212]]}, "run_times": ["melt and quench of 2 cells with the learned potential PET-MAD, 64 runs (168 atoms): 2,034 to 7,077 s each on 4 vCPUs (AMD EPYC, Intel Xeon).", "r²SCAN relaxation, 127 runs (168 atoms): 129 to 1,223 s each on 16 vCPUs (AMD EPYC, Intel Xeon).", "HSE06 single point, 4 runs (168 atoms): 592 to 696 s each on 16 vCPUs (AMD EPYC, Intel Xeon)."]}